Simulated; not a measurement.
{"formula": "Ta4Pt5Ge5", "space_group": "I-4", "property": "refractive index and optical absorption", "method": {"name": "r²SCAN by independent particles, moved to HSE06's gap, without excitons, local fields, phonons or spin–orbit coupling", "program": "dft", "known_error": "In our tests on 54 crystals with direct gaps over 1.2 eV, it missed the refractive index measured below the gap by 3% on average, while Abbe numbers were about a quarter too high, and absorption near the edge was often only half the measured."}, "notes": ["If p, d or f levels of Pt form a band edge, spin–orbit coupling mixes them, which can brighten a weak or forbidden transition, though not one that parity forbids.", "The onsets share the error of HSE06's gap. In our tests on nine compounds of Pd, Pt or Ir without moments, none an oxide, fluoride or chloride, HSE06 missed the measured gap by 0.3 eV on average, either way.", "Coordinates of k are in the reciprocal axes of the conventional cell.", "The remaining notes are on the crystal's structure and ground state.", "In an intermetallic compound, boride, carbide or silicide of a transition metal, the gap in r²SCAN can be too wide as well as too narrow."], "caution": "Some of these results are doubtful; see the notes after them.", "structure": {"cell": {"a": 9.462, "c": 6.032}, "sites": [["Ta", "8g", 0.0993, 0.2002, 0.25], ["Pt", "2a", 0, 0, 0], ["Pt", "8g", 0.1057, 0.7111, 0.4851], ["Ge", "2c", 0, 0.5, 0.25], ["Ge", "8g", 0.0914, 0.216, 0.754]], "relaxed_in": "r²SCAN", "starting_structure": "a calculated one from the Open Quantum Materials Database"}, "values": {"refractive_index_at_long_wavelengths": 3.98, "electronic_permittivity": 15.9, "refractive_index_at_589_nm": 5.17, "refractive_index_at_589_nm_by_polarisation": {"across c": 5.19, "along c": 5.13}, "birefringence_at_long_wavelengths": 0.004, "birefringence_at_589_nm": 0.058, "abbe_number": null, "onset_of_direct_absorption_at_1_per_μm_eV": 2.11, "onset_above_band_gap_eV": 0.44, "onset_of_direct_absorption_at_10_per_μm_eV": 2.29, "direct_absorption_at_589_nm_per_μm": 0.76, "efficiency_of_an_ideal_solar_cell_0.5_μm_thick_by_direct_absorption_percent": 15.6}, "ground_state": {"method": "r²SCAN", "program": "dft", "energy_above_hull_meV_per_atom": 0, "magnetic_order": "none"}, "notes_on_the_results": {"notes": ["Every transition is moved up by 0.45 eV, which makes the least direct gap 2.02 eV, as in HSE06. The band gap in HSE06 is 1.67 eV, and without phonons nothing is absorbed between the two.", "The transition across r²SCAN's least direct gap, at a point near k = (0.54, 0.4, 0), is weak: its Kane energy 2|p|²/m is 0.02 eV, as a mean over polarisations (0.03 across c and 0.00 along c). The first transition at that point whose mean Kane energy is 1 eV or more lies 0.68 eV higher.", "The polarisations' onsets lie close together: their spread, from where one reaches 1 per μm to where all do, is 0.01 eV.", "Up to 9 eV, the mean ε₂, smoothed by 0.1 eV, has a peak of 33 at 3.2 eV.", "Light of 589 nm lies above the direct gap, so the index there is the real part of a complex one, which we haven't tested and which can change fast with the wavelength. The mean index rises by 1.0763 from 656 to 486 nm, for an Abbe number of 3.9, which doesn't count, since the crystal absorbs at or near those wavelengths.", "Sunlight (AM1.5G) offers 23.3 mA/cm² above the band gap of 1.67 eV, of which a film 500 nm thick on a mirror, with no reflection at its front, absorbs 12.5 by direct transitions. With only the radiative loss of a perfect absorber with that gap, a film's efficiency would be 15.6%. With so indirect a gap a real film also absorbs with a phonon's help, as silicon does, and could be far more efficient.", "Spin–orbit coupling, which is left out, narrows the least direct gap by 0.16 eV, and may move the onsets by as much. The absorption at 589 nm could then be much stronger."]}, "run_times": {"this_property": ["HSE06 single point with band energies (14 atoms, 81 k-points, bands at 7 k-points): 54 s on 16 vCPUs (AMD EPYC).", "r²SCAN single point with independent-particle optics (14 atoms, 81 k-points, 204 bands, k·p interpolation between the k-points): 1.9 min on 4 vCPUs (Intel Xeon).", "r²SCAN single point with independent-particle optics (14 atoms, 81 k-points, 1 k-point for the optics, 68 empty bands): 53 s on 4 vCPUs (Intel Xeon).", "Together these used 26 vCPU-minutes."]}}